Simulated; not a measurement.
{"formula": "NdRhSi2", "space_group": "Cmcm", "property": "surface energy and work function", "of": {"face": "(0 1 0)", "terminations": ["Rh, with 2 Si at 1.17 Å beneath it as cut", "Nd, with Si at 1.09 Å beneath it as cut"]}, "method": {"name": "r²SCAN on a slab", "program": "our DFT code", "known_error": "In our r²SCAN tests, work functions were 0.2 eV too low on average and up to 0.7 (37 faces of 16 crystals), and five elements' mean surface energies within 21% of measurement; compounds' are untested."}, "notes": ["The surface stress is rough: in our test on one face of a metal, it went from 0.8 to 1.9 N/m with the mesh and the thickness.", "The slab's two sides differ, so its energy and stress are their means, and any pair of numbers is in the order of the terminations.", "The slab is bare and stoichiometric. A learned potential (PET-OMat) chose its cut and starting positions, from which r²SCAN relaxed it, with its middle held. A reconstruction may have been missed, and no other thickness was tried.", "The remaining notes are on the crystal's structure and ground state.", "Nd is calculated as trivalent, with its 4f electrons held in the core, so their moment and levels are left out. Its PAW file is pslibrary's, regenerated with an added f projector that was set by agreement with VASP."], "values": {"mean_surface_energy_J_per_m2": 1.67, "work_function_eV": [4.3, 2.32], "mean_tensile_surface_stress_averaged_over_directions_N_per_m": -0.7, "outer_atoms_move_out_from_slab_middle_A": [{"Rh": -0.5}, {"Nd": -0.28}]}, "structure": {"cell": {"a": 4.26, "b": 16.739, "c": 4.175}, "sites": [["Nd", "4c", 0, 0.1052, 0.25], ["Rh", "4c", 0, 0.3198, 0.25], ["Si", "4c", 0, 0.4602, 0.25], ["Si", "4c", 0, 0.7505, 0.25]], "relaxed_in": "r²SCAN", "starting_structure": "a calculated one from the Materials Project", "slab": {"atoms": 32, "thickness_A": 16.7, "surface_cell": {"a": 4.26, "b": 8.35, "gamma": 90.0}}}, "ground_state": {"method": "r²SCAN", "program": "our DFT code", "energy_above_hull_meV_per_atom": 6, "magnetic_order_without_4f_moments": "none"}, "notes_on_the_results": {"notes": ["Relaxing doubles the face's cell.", "The cut breaks 22.5 Nd–Rh (3.24 Å), 22.5 Nd–Si (3.19 to 3.23 Å) and 5.6 Rh–Si (2.35 Å) bonds per nm², for the two new faces together.", "Another cut of this face gives 1.81 J/m², as the mean of its two sides.", "Another cut of this face gives 1.71 J/m², as the mean of its two sides.", "Another cut of this face gives 1.66 J/m²."]}, "run_times": {"this_property": ["The learned potential PET-OMat, first guess at the structure, which DFT may not use (8 atoms): 12 s on 4 vCPUs (AMD EPYC).", "The learned potential PET-OMat, screening and relaxations of candidate slabs, 3 runs (at most 112 atoms): from 34 s (1 face) to 3.2 min (13 faces) on 16 vCPUs (AMD EPYC), summing to 4.6 min.", "Our DFT code, r²SCAN relaxation in a fixed cell, 6 runs (cell with vacuum): from 14 s (16 atoms, 81 k-points, 4 steps) to 59 s (32 atoms, 45 k-points, 6 steps) on 16 vCPUs (AMD EPYC), summing to 4.1 min.", "Our DFT code, r²SCAN single point, 11 runs: from 17 s (8 atoms, 1,352 k-points) to 62 s (32 atoms, 100 k-points, cell with vacuum) on 16 vCPUs (AMD EPYC), summing to 6.5 min.", "Together these used 4.1 vCPU-hours.", "These runs were for 6 cuts of its faces together."]}}